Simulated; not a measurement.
{"material": "amorphous Sr₀.₉Y₀.₁O₁.₀₅ on 4H-SiC", "family": "amorphous insulators on GaN and silicon carbide", "design": {"channel": "4H-SiC", "host": "Sr", "guest": "Y", "share": 0.1, "nitrogen": 0}, "what": "one periodic stack of amorphous Sr₀.₉Y₀.₁O₁.₀₅ and 4H-SiC(0001), with two interfaces", "formula": "Sr41Y4C120H24O59Si120", "method": "Quenched from the melt with the learned potential PET-MAD, and partly relaxed in r²SCAN with the channel's inner planes held. The barriers use this stack's line-up, HSE06 edges for the channel, and dielectric-dependent PBE0 edges for the vibrating glass. The channel is two mirrored halves, whose backs are capped with hydrogen and face each other across a gap.", "check_against_measurements": {"summary": "Barriers for holes were compared with 18 photoemission values from three groups, mostly of simple oxides on GaN. A change of insulator within one group's values was 0.63 eV off, against 1.03 eV for predicting no change, but among the metal oxides alone it was hardly better than predicting no change. Barriers for electrons failed the same check (1.6 eV off, no better than no change), and oxynitrides, the interface's own dipole and the other properties are unchecked.", "properties": {"barrier for holes": {"bar": "missed, with an error in a change of 0.63 eV, where 0.5 was allowed and predicting no change gives 1.03", "least_change_taken_as_resolved": "0.65 eV"}}, "failed": {"barrier for electrons": "an error in a change of 1.63 eV, against a bar of 0.50 and 1.60 for predicting no change"}}, "known_limit": "Against 12 measured cases on GaN and SiC, ten of this method's conduction edges were within about 0.8 eV, as often high as low. MgO's was about 3 eV too low, and that of an oxide of Al and Ti 1.5 eV too high. So a change in the barrier for electrons between insulators was no better than predicting none.", "caveats": ["By our own rule, a cell is partly crystallised if its cations' strongest Bragg peak is over half a perfect crystal's. Glassy ones have 0.15 to 0.4 of it, and some lie between.", "The hybrid's gaps of these glasses can miss those of real films by about 2 eV either way. Silica's is 9.9 eV against a measured 8.9 (Afanas'ev and Stesmans, 2000), and MgO's barriers on GaN are 2.3 eV for holes and 0.1 for electrons, against a measured 1.2 and 2.8 (Supardan and colleagues, 2019)."], "quench_ps": 13.8, "partly_crystallised": false, "strongest_bragg_peak_of_the_cations": 0.317, "barriers_ev": {"electrons": 0.073, "holes": 1.129}, "r2scan_gap_at_one_k_point_ev": 1.363, "largest_force_left_ev_angstrom": 0.119, "structure_from_learned_potential": {"lattice_angstrom": [[9.228, 5.328, 0.0], [-9.228, 5.328, 0.0], [0.0, 0.0, 51.343]], "sites_fractional": [["Si", 0.0036, 0.5051, 0.5353], ["Si", 0.1669, 0.837, 0.5365], ["Si", 0.0008, 0.0047, 0.5356], ["Si", 0.1691, 0.3346, 0.524], ["Si", 0.3333, 0.666, 0.5353], ["Si", 0.3371, 0.173, 0.5358], ["Si", 0.5005, 0.5007, 0.5348], ["Si", 0.6665, 0.8361, 0.5259], ["Si", 0.5029, 0.0065, 0.535], ["Si", 0.6705, 0.3379, 0.5354], ["Si", 0.8335, 0.6733, 0.5358], ["Si", 0.8353, 0.1704, 0.5347], ["C", 0.1695, 0.6706, 0.5226], ["C", 0.3341, 0.0037, 0.5229], ["C", 0.1679, 0.1664, 0.5211], ["C", 0.336, 0.5031, 0.521], ["C", 0.498, 0.835, 0.5217], ["C", 0.5025, 0.3366, 0.522], ["C", 0.6659, 0.6677, 0.5212], ["C", 0.8348, 0.0035, 0.5216], ["C", 0.6701, 0.1706, 0.5219], ["C", 0.8366, 0.5059, 0.5227], ["C", 0.001, 0.8379, 0.5228], ["C", 0.0013, 0.3363, 0.5212], ["Si", 0.1667, 0.6679, 0.4856], ["Si", 0.3335, 0.0009, 0.4858], ["Si", 0.1673, 0.165, 0.484], ["Si", 0.3346, 0.5013, 0.4839], ["Si", 0.4985, 0.8338, 0.4843], ["Si", 0.5007, 0.3333, 0.4854], ["Si", 0.667, 0.6657, 0.4842], ["Si", 0.8341, 0.0009, 0.4842], ["Si", 0.6667, 0.1676, 0.4853], ["Si", 0.8342, 0.5017, 0.4857], ["Si", 0.0005, 0.8337, 0.4857], ["Si", 0.9988, 0.3343, 0.484], ["C", 0.1667, 0.5, 0.4726], ["C", 0.3333, 0.8333, 0.4726], ["C", 0.1667, 1.0, 0.4726], ["C", 0.3333, 0.3333, 0.4726], ["C", 0.5, 0.6667, 0.4726], ["C", 0.5, 0.1667, 0.4726], ["C", 0.6667, 0.5, 0.4726], ["C", 0.8333, 0.8333, 0.4726], ["C", 0.6667, 1.0, 0.4726], ["C", 0.8333, 0.3333, 0.4726], ["C", 0.0, 0.6667, 0.4726], ["C", 0.0, 0.1667, 0.4726], ["Si", 0.1667, 0.5, 0.4357], ["Si", 0.3333, 0.8333, 0.4357], ["Si", 0.1667, 1.0, 0.4357], ["Si", 0.3333, 0.3333, 0.4357], ["Si", 0.5, 0.6667, 0.4357], ["Si", 0.5, 0.1667, 0.4357], ["Si", 0.6667, 0.5, 0.4357], ["Si", 0.8333, 0.8333, 0.4357], ["Si", 0.6667, 1.0, 0.4357], ["Si", 0.8333, 0.3333, 0.4357], ["Si", 0.0, 0.6667, 0.4357], ["Si", 0.0, 0.1667, 0.4357], ["C", 0.1667, 0.6667, 0.4234], ["C", 0.3333, 0.0, 0.4234], ["C", 0.1667, 0.1667, 0.4234], ["C", 0.3333, 0.5, 0.4234], ["C", 0.5, 0.8333, 0.4234], ["C", 0.5, 0.3333, 0.4234], ["C", 0.6667, 0.6667, 0.4234], ["C", 0.8333, 0.0, 0.4234], ["C", 0.6667, 0.1667, 0.4234], ["C", 0.8333, 0.5, 0.4234], ["C", 0.0, 0.8333, 0.4234], ["C", 0.0, 0.3333, 0.4234], ["Si", 0.1667, 0.6667, 0.3866], ["Si", 0.3333, 0.0, 0.3866], ["Si", 0.1667, 0.1667, 0.3866], ["Si", 0.3333, 0.5, 0.3866], ["Si", 0.5, 0.8333, 0.3866], ["Si", 0.5, 0.3333, 0.3866], ["Si", 0.6667, 0.6667, 0.3866], ["Si", 0.8333, 0.0, 0.3866], ["Si", 0.6667, 0.1667, 0.3866], ["Si", 0.8333, 0.5, 0.3866], ["Si", 0.0, 0.8333, 0.3866], ["Si", 0.0, 0.3333, 0.3866], ["C", 1.0, 0.5, 0.3745], ["C", 0.1667, 0.8333, 0.3745], ["C", 0.0, 0.0, 0.3745], ["C", 0.1667, 0.3333, 0.3745], ["C", 0.3333, 0.6667, 0.3745], ["C", 0.3333, 0.1667, 0.3745], ["C", 0.5, 0.5, 0.3745], ["C", 0.6667, 0.8333, 0.3745], ["C", 0.5, 1.0, 0.3745], ["C", 0.6667, 0.3333, 0.3745], ["C", 0.8333, 0.6667, 0.3745], ["C", 0.8333, 0.1667, 0.3745], ["Si", 1.0, 0.5, 0.3376], ["Si", 0.1667, 0.8333, 0.3376], ["Si", 0.0, 0.0, 0.3376], ["Si", 0.1667, 0.3333, 0.3376], ["Si", 0.3333, 0.6667, 0.3376], ["Si", 0.3333, 0.1667, 0.3376], ["Si", 0.5, 0.5, 0.3376], ["Si", 0.6667, 0.8333, 0.3376], ["Si", 0.5, 1.0, 0.3376], ["Si", 0.6667, 0.3333, 0.3376], ["Si", 0.8333, 0.6667, 0.3376], ["Si", 0.8333, 0.1667, 0.3376], ["C", 0.1667, 0.6667, 0.3253], ["C", 0.3333, 0.0, 0.3253], ["C", 0.1667, 0.1667, 0.3253], ["C", 0.3333, 0.5, 0.3253], ["C", 0.5, 0.8333, 0.3253], ["C", 0.5, 0.3333, 0.3253], ["C", 0.6667, 0.6667, 0.3253], ["C", 0.8333, 0.0, 0.3253], ["C", 0.6667, 0.1667, 0.3253], ["C", 0.8333, 0.5, 0.3253], ["C", 0.0, 0.8333, 0.3253], ["C", 0.0, 0.3333, 0.3253], ["H", 0.1667, 0.6667, 0.3045], ["H", 0.3333, 0.0, 0.3045], ["H", 0.1667, 0.1667, 0.3045], ["H", 0.3333, 0.5, 0.3045], ["H", 0.5, 0.8333, 0.3045], ["H", 0.5, 0.3333, 0.3045], ["H", 0.6667, 0.6667, 0.3045], ["H", 0.8333, 0.0, 0.3045], ["H", 0.6667, 0.1667, 0.3045], ["H", 0.8333, 0.5, 0.3045], ["H", 0.0, 0.8333, 0.3045], ["H", 0.0, 0.3333, 0.3045], ["Si", 0.0039, 0.5026, 0.999], ["Si", 0.1659, 0.8373, 0.9977], ["Si", 0.9997, 0.0018, 0.0079], ["Si", 0.1676, 0.3369, 0.9984], ["Si", 0.3382, 0.6683, 0.9967], ["Si", 0.3354, 0.1645, 0.9997], ["Si", 0.4975, 0.4947, 0.9985], ["Si", 0.6783, 0.8292, 0.9986], ["Si", 0.4996, 0.9999, 0.9981], ["Si", 0.6681, 0.3338, 0.9981], ["Si", 0.8326, 0.664, 0.0082], ["Si", 0.8354, 0.165, 0.9979], ["C", 0.1708, 0.6712, 0.0107], ["C", 0.3323, 0.9978, 0.0121], ["C", 0.168, 0.1682, 0.0121], ["C", 0.3343, 0.5006, 0.0113], ["C", 0.5075, 0.8334, 0.0101], ["C", 0.5013, 0.3321, 0.0119], ["C", 0.6643, 0.661, 0.0131], ["C", 0.833, 0.9997, 0.0131], ["C", 0.6688, 0.1674, 0.0109], ["C", 0.8354, 0.4986, 0.0127], ["C", 0.9998, 0.8337, 0.0132], ["C", 0.0005, 0.3334, 0.0115], ["Si", 0.1689, 0.6679, 0.0479], ["Si", 0.3339, 0.9992, 0.0485], ["Si", 0.1676, 0.1682, 0.0496], ["Si", 0.3331, 0.5005, 0.0482], ["Si", 0.5009, 0.8332, 0.0477], ["Si", 0.5003, 0.3327, 0.0485], ["Si", 0.6645, 0.6652, 0.0499], ["Si", 0.832, 0.0005, 0.0499], ["Si", 0.6667, 0.1669, 0.048], ["Si", 0.8331, 0.4983, 0.0497], ["Si", 0.0009, 0.8333, 0.0506], ["Si", 0.0004, 0.3339, 0.0483], ["C", 0.1667, 0.5, 0.0612], ["C", 0.3333, 0.8333, 0.0612], ["C", 0.1667, 1.0, 0.0612], ["C", 0.3333, 0.3333, 0.0612], ["C", 0.5, 0.6667, 0.0612], ["C", 0.5, 0.1667, 0.0612], ["C", 0.6667, 0.5, 0.0612], ["C", 0.8333, 0.8333, 0.0612], ["C", 0.6667, 1.0, 0.0612], ["C", 0.8333, 0.3333, 0.0612], ["C", 0.0, 0.6667, 0.0612], ["C", 0.0, 0.1667, 0.0612], ["Si", 0.1667, 0.5, 0.0981], ["Si", 0.3333, 0.8333, 0.0981], ["Si", 0.1667, 1.0, 0.0981], ["Si", 0.3333, 0.3333, 0.0981], ["Si", 0.5, 0.6667, 0.0981], ["Si", 0.5, 0.1667, 0.0981], ["Si", 0.6667, 0.5, 0.0981], ["Si", 0.8333, 0.8333, 0.0981], ["Si", 0.6667, 1.0, 0.0981], ["Si", 0.8333, 0.3333, 0.0981], ["Si", 0.0, 0.6667, 0.0981], ["Si", 0.0, 0.1667, 0.0981], ["C", 0.1667, 0.6667, 0.1104], ["C", 0.3333, 0.0, 0.1104], ["C", 0.1667, 0.1667, 0.1104], ["C", 0.3333, 0.5, 0.1104], ["C", 0.5, 0.8333, 0.1104], ["C", 0.5, 0.3333, 0.1104], ["C", 0.6667, 0.6667, 0.1104], ["C", 0.8333, 0.0, 0.1104], ["C", 0.6667, 0.1667, 0.1104], ["C", 0.8333, 0.5, 0.1104], ["C", 0.0, 0.8333, 0.1104], ["C", 0.0, 0.3333, 0.1104], ["Si", 0.1667, 0.6667, 0.1471], ["Si", 0.3333, 0.0, 0.1471], ["Si", 0.1667, 0.1667, 0.1471], ["Si", 0.3333, 0.5, 0.1471], ["Si", 0.5, 0.8333, 0.1471], ["Si", 0.5, 0.3333, 0.1471], ["Si", 0.6667, 0.6667, 0.1471], ["Si", 0.8333, 0.0, 0.1471], ["Si", 0.6667, 0.1667, 0.1471], ["Si", 0.8333, 0.5, 0.1471], ["Si", 0.0, 0.8333, 0.1471], ["Si", 0.0, 0.3333, 0.1471], ["C", 1.0, 0.5, 0.1593], ["C", 0.1667, 0.8333, 0.1593], ["C", 0.0, 0.0, 0.1593], ["C", 0.1667, 0.3333, 0.1593], ["C", 0.3333, 0.6667, 0.1593], ["C", 0.3333, 0.1667, 0.1593], ["C", 0.5, 0.5, 0.1593], ["C", 0.6667, 0.8333, 0.1593], ["C", 0.5, 1.0, 0.1593], ["C", 0.6667, 0.3333, 0.1593], ["C", 0.8333, 0.6667, 0.1593], ["C", 0.8333, 0.1667, 0.1593], ["Si", 1.0, 0.5, 0.1962], ["Si", 0.1667, 0.8333, 0.1962], ["Si", 0.0, 0.0, 0.1962], ["Si", 0.1667, 0.3333, 0.1962], ["Si", 0.3333, 0.6667, 0.1962], ["Si", 0.3333, 0.1667, 0.1962], ["Si", 0.5, 0.5, 0.1962], ["Si", 0.6667, 0.8333, 0.1962], ["Si", 0.5, 1.0, 0.1962], ["Si", 0.6667, 0.3333, 0.1962], ["Si", 0.8333, 0.6667, 0.1962], ["Si", 0.8333, 0.1667, 0.1962], ["C", 0.1667, 0.6667, 0.2084], ["C", 0.3333, 0.0, 0.2084], ["C", 0.1667, 0.1667, 0.2084], ["C", 0.3333, 0.5, 0.2084], ["C", 0.5, 0.8333, 0.2084], ["C", 0.5, 0.3333, 0.2084], ["C", 0.6667, 0.6667, 0.2084], ["C", 0.8333, 0.0, 0.2084], ["C", 0.6667, 0.1667, 0.2084], ["C", 0.8333, 0.5, 0.2084], ["C", 0.0, 0.8333, 0.2084], ["C", 0.0, 0.3333, 0.2084], ["H", 0.1667, 0.6667, 0.2293], ["H", 0.3333, 0.0, 0.2293], ["H", 0.1667, 0.1667, 0.2293], ["H", 0.3333, 0.5, 0.2293], ["H", 0.5, 0.8333, 0.2293], ["H", 0.5, 0.3333, 0.2293], ["H", 0.6667, 0.6667, 0.2293], ["H", 0.8333, 0.0, 0.2293], ["H", 0.6667, 0.1667, 0.2293], ["H", 0.8333, 0.5, 0.2293], ["H", 0.0, 0.8333, 0.2293], ["H", 0.0, 0.3333, 0.2293], ["O", 0.6004, 0.1946, 0.7361], ["Sr", 0.5193, 0.3624, 0.5973], ["Sr", 0.3814, 0.1443, 0.7123], ["O", 0.4296, 0.0947, 0.8584], ["Sr", 0.6355, 0.7346, 0.5915], ["Sr", 0.8108, 0.4348, 0.7093], ["O", 0.7218, 0.8201, 0.9687], ["Sr", 0.6026, 0.4101, 0.7594], ["O", 0.1321, 0.845, 0.9674], ["O", 0.2001, 0.9118, 0.7287], ["O", 0.6832, 0.8277, 0.6779], ["Sr", 0.0997, 0.3404, 0.584], ["O", 0.3257, 0.2819, 0.9162], ["O", 0.8834, 0.5548, 0.9151], ["O", 0.66, 0.1208, 0.9162], ["O", 0.8584, 0.181, 0.5655], ["O", 0.2508, 0.3992, 0.8443], ["O", 0.5992, 0.054, 0.7959], ["O", 0.3464, 0.3338, 0.737], ["O", 0.6733, 0.3371, 0.5666], ["Sr", 0.318, 0.3662, 0.6499], ["Y", 0.0374, 0.3461, 0.8283], ["O", 0.9406, 0.8466, 0.631], ["Sr", 0.195, 0.7083, 0.7076], ["O", 0.6188, 0.9251, 0.6185], ["O", 0.5286, 0.3634, 0.6797], ["O", 0.3451, 0.6566, 0.5663], ["Sr", 0.3731, 0.6155, 0.8081], ["O", 0.9645, 0.7606, 0.7823], ["Sr", 0.8873, 0.3257, 0.9345], ["O", 0.773, 0.2427, 0.6744], ["Y", 0.3438, 0.4866, 0.9357], ["Sr", 0.9448, 0.8231, 0.7384], ["O", 0.731, 0.5929, 0.7279], ["O", 0.5081, 0.5026, 0.9672], ["O", 0.0131, 0.4947, 0.5665], ["O", 0.9823, 0.6342, 0.6797], ["O", 0.8218, 0.8248, 0.8372], ["Sr", 0.127, 0.3569, 0.7259], ["Sr", 0.1504, 0.0174, 0.5977], ["Sr", 0.6921, 0.1644, 0.5954], ["O", 0.508, 0.6645, 0.91], ["O", 0.6414, 0.4701, 0.8538], ["Sr", 0.0465, 0.9592, 0.8127], ["O", 0.4276, 0.9841, 0.6756], ["Y", 0.5653, 0.2152, 0.6559], ["O", 0.171, 0.3315, 0.967], ["Y", 0.0452, 0.5941, 0.7785], ["O", 0.8402, 0.1431, 0.9671], ["O", 0.7345, 0.3835, 0.6265], ["Sr", 0.9854, 0.4409, 0.6507], ["O", 0.1615, 0.8345, 0.5682], ["O", 0.3279, 0.1849, 0.5669], ["Sr", 0.495, 0.1869, 0.9372], ["O", 0.8168, 0.6844, 0.5667], ["Sr", 0.4696, 0.7668, 0.6547], ["Sr", 0.1474, 0.8539, 0.655], ["O", 0.1583, 0.4832, 0.9155], ["Sr", 0.1283, 0.1223, 0.9445], ["Sr", 0.5871, 0.2423, 0.8206], ["O", 0.8032, 0.4251, 0.7903], ["Sr", 0.2625, 0.2888, 0.785], ["Sr", 0.7473, 0.6389, 0.6569], ["Sr", 0.3856, 0.292, 0.8683], ["Sr", 0.8112, 0.2132, 0.7689], ["O", 0.3235, 0.1616, 0.9689], ["O", 0.5056, 0.4987, 0.7929], ["Sr", 0.5066, 0.5443, 0.7081], ["O", 0.4989, 0.5128, 0.5656], ["O", 0.4893, 0.7961, 0.8488], ["Sr", 0.7487, 0.5975, 0.9468], ["O", 0.1242, 0.437, 0.7895], ["O", 0.5251, 0.5715, 0.6288], ["Sr", 0.8493, 0.0139, 0.6433], ["O", 0.4892, 0.0015, 0.967], ["O", 0.3413, 0.667, 0.965], ["O", 0.0965, 0.5809, 0.8458], ["O", 0.3639, 0.1668, 0.6304], ["Sr", 0.9387, 0.6134, 0.5968], ["O", 0.9021, 0.1449, 0.731], ["Sr", 0.3456, 0.8199, 0.5954], ["Sr", 0.2775, 0.584, 0.8751], ["Sr", 0.6895, 0.0489, 0.7048], ["Sr", 0.8638, 0.4801, 0.8703], ["Sr", 0.748, 0.6094, 0.8111], ["O", 0.9907, 0.5062, 0.9682], ["Sr", 0.6432, 0.6896, 0.8692], ["O", 0.1558, 0.6857, 0.6268], ["O", 0.5097, 0.0016, 0.566], ["O", 0.2693, 0.7572, 0.7898], ["Sr", 0.3113, 0.871, 0.8322], ["Sr", 0.3841, 0.9845, 0.7685], ["O", 0.9811, 0.1397, 0.8063], ["Sr", 0.7376, 0.9895, 0.8233], ["O", 0.6801, 0.3539, 0.9668], ["O", 0.3129, 0.1026, 0.8008], ["O", 0.0046, 0.0315, 0.5662], ["O", 0.0337, 0.5264, 0.7374], ["Sr", 0.1374, 0.6735, 0.937], ["O", 0.0647, 0.272, 0.6283], ["Sr", 0.6093, 0.0532, 0.8742], ["O", 0.2845, 0.5313, 0.687], ["O", 0.8108, 0.2347, 0.8477], ["Sr", 0.5977, 0.8989, 0.9407]]}, "structure_after_r2scan": {"lattice_angstrom": [[9.228, 5.328, 0.0], [-9.228, 5.328, 0.0], [0.0, 0.0, 51.343]], "sites_fractional": [["Si", 0.0037, 0.501, 0.5354], ["Si", 0.1632, 0.8322, 0.5358], ["Si", 0.9987, 0.0045, 0.535], ["Si", 0.1669, 0.3331, 0.5247], ["Si", 0.3347, 0.6661, 0.5353], ["Si", 0.3318, 0.1672, 0.5356], ["Si", 0.4959, 0.4942, 0.5348], ["Si", 0.6645, 0.8337, 0.526], ["Si", 0.4975, 0.0024, 0.5348], ["Si", 0.6682, 0.3355, 0.536], ["Si", 0.8315, 0.6727, 0.536], ["Si", 0.8283, 0.165, 0.5344], ["C", 0.1685, 0.6676, 0.5225], ["C", 0.33, 0.9997, 0.5224], ["C", 0.1662, 0.1659, 0.5207], ["C", 0.3339, 0.5011, 0.5211], ["C", 0.4976, 0.8343, 0.5213], ["C", 0.4999, 0.3321, 0.5222], ["C", 0.6624, 0.6645, 0.5216], ["C", 0.8321, 0.001, 0.5211], ["C", 0.6654, 0.168, 0.522], ["C", 0.8356, 0.5042, 0.5234], ["C", 0.9986, 0.8366, 0.5226], ["C", 0.9977, 0.3316, 0.5212], ["Si", 0.1667, 0.6672, 0.4857], ["Si", 0.333, 0.0004, 0.4857], ["Si", 0.1672, 0.1652, 0.484], ["Si", 0.334, 0.5008, 0.484], ["Si", 0.4986, 0.8339, 0.4843], ["Si", 0.5002, 0.3323, 0.4856], ["Si", 0.6663, 0.6652, 0.4844], ["Si", 0.8334, 0.0003, 0.4841], ["Si", 0.6658, 0.1671, 0.4854], ["Si", 0.8344, 0.5016, 0.4861], ["Si", 0.0, 0.8335, 0.4857], ["Si", 0.9984, 0.3333, 0.4841], ["C", 0.1667, 0.5, 0.4726], ["C", 0.3333, 0.8333, 0.4726], ["C", 0.1667, 1.0, 0.4726], ["C", 0.3333, 0.3333, 0.4726], ["C", 0.5, 0.6667, 0.4726], ["C", 0.5, 0.1667, 0.4726], ["C", 0.6667, 0.5, 0.4726], ["C", 0.8333, 0.8333, 0.4726], ["C", 0.6667, 1.0, 0.4726], ["C", 0.8333, 0.3333, 0.4726], ["C", 0.0, 0.6667, 0.4726], ["C", 0.0, 0.1667, 0.4726], ["Si", 0.1667, 0.5, 0.4357], ["Si", 0.3333, 0.8333, 0.4357], ["Si", 0.1667, 1.0, 0.4357], ["Si", 0.3333, 0.3333, 0.4357], ["Si", 0.5, 0.6667, 0.4357], ["Si", 0.5, 0.1667, 0.4357], ["Si", 0.6667, 0.5, 0.4357], ["Si", 0.8333, 0.8333, 0.4357], ["Si", 0.6667, 1.0, 0.4357], ["Si", 0.8333, 0.3333, 0.4357], ["Si", 0.0, 0.6667, 0.4357], ["Si", 0.0, 0.1667, 0.4357], ["C", 0.1667, 0.6667, 0.4234], ["C", 0.3333, 0.0, 0.4234], ["C", 0.1667, 0.1667, 0.4234], ["C", 0.3333, 0.5, 0.4234], ["C", 0.5, 0.8333, 0.4234], ["C", 0.5, 0.3333, 0.4234], ["C", 0.6667, 0.6667, 0.4234], ["C", 0.8333, 0.0, 0.4234], ["C", 0.6667, 0.1667, 0.4234], ["C", 0.8333, 0.5, 0.4234], ["C", 0.0, 0.8333, 0.4234], ["C", 0.0, 0.3333, 0.4234], ["Si", 0.1667, 0.6667, 0.3866], ["Si", 0.3333, 0.0, 0.3866], ["Si", 0.1667, 0.1667, 0.3866], ["Si", 0.3333, 0.5, 0.3866], ["Si", 0.5, 0.8333, 0.3866], ["Si", 0.5, 0.3333, 0.3866], ["Si", 0.6667, 0.6667, 0.3866], ["Si", 0.8333, 0.0, 0.3866], ["Si", 0.6667, 0.1667, 0.3866], ["Si", 0.8333, 0.5, 0.3866], ["Si", 0.0, 0.8333, 0.3866], ["Si", 0.0, 0.3333, 0.3866], ["C", 1.0, 0.5, 0.3745], ["C", 0.1667, 0.8333, 0.3745], ["C", 0.0, 0.0, 0.3745], ["C", 0.1667, 0.3333, 0.3745], ["C", 0.3333, 0.6667, 0.3745], ["C", 0.3333, 0.1667, 0.3745], ["C", 0.5, 0.5, 0.3745], ["C", 0.6667, 0.8333, 0.3745], ["C", 0.5, 1.0, 0.3745], ["C", 0.6667, 0.3333, 0.3745], ["C", 0.8333, 0.6667, 0.3745], ["C", 0.8333, 0.1667, 0.3745], ["Si", 1.0, 0.5, 0.3376], ["Si", 0.1667, 0.8333, 0.3376], ["Si", 0.0, 0.0, 0.3376], ["Si", 0.1667, 0.3333, 0.3376], ["Si", 0.3333, 0.6667, 0.3376], ["Si", 0.3333, 0.1667, 0.3376], ["Si", 0.5, 0.5, 0.3376], ["Si", 0.6667, 0.8333, 0.3376], ["Si", 0.5, 1.0, 0.3376], ["Si", 0.6667, 0.3333, 0.3376], ["Si", 0.8333, 0.6667, 0.3376], ["Si", 0.8333, 0.1667, 0.3376], ["C", 0.1667, 0.6667, 0.3253], ["C", 0.3333, 0.0, 0.3253], ["C", 0.1667, 0.1667, 0.3253], ["C", 0.3333, 0.5, 0.3253], ["C", 0.5, 0.8333, 0.3253], ["C", 0.5, 0.3333, 0.3253], ["C", 0.6667, 0.6667, 0.3253], ["C", 0.8333, 0.0, 0.3253], ["C", 0.6667, 0.1667, 0.3253], ["C", 0.8333, 0.5, 0.3253], ["C", 0.0, 0.8333, 0.3253], ["C", 0.0, 0.3333, 0.3253], ["H", 0.1667, 0.6667, 0.3045], ["H", 0.3333, 0.0, 0.3045], ["H", 0.1667, 0.1667, 0.3045], ["H", 0.3333, 0.5, 0.3045], ["H", 0.5, 0.8333, 0.3045], ["H", 0.5, 0.3333, 0.3045], ["H", 0.6667, 0.6667, 0.3045], ["H", 0.8333, 0.0, 0.3045], ["H", 0.6667, 0.1667, 0.3045], ["H", 0.8333, 0.5, 0.3045], ["H", 0.0, 0.8333, 0.3045], ["H", 0.0, 0.3333, 0.3045], ["Si", 0.0044, 0.5029, 0.9994], ["Si", 0.1655, 0.8366, 0.9977], ["Si", 0.9986, 0.0005, 0.008], ["Si", 0.166, 0.3357, 0.9983], ["Si", 0.3371, 0.6683, 0.9967], ["Si", 0.3361, 0.1644, 0.9995], ["Si", 0.4954, 0.4931, 0.9991], ["Si", 0.6789, 0.8289, 0.9993], ["Si", 0.4996, 0.0012, 0.998], ["Si", 0.6677, 0.3343, 0.9982], ["Si", 0.8319, 0.6633, 0.0084], ["Si", 0.8329, 0.1633, 0.9985], ["C", 0.1708, 0.6712, 0.0108], ["C", 0.3321, 0.9976, 0.0119], ["C", 0.1677, 0.1673, 0.0118], ["C", 0.3328, 0.5002, 0.0113], ["C", 0.5071, 0.8338, 0.0098], ["C", 0.5006, 0.3315, 0.012], ["C", 0.6634, 0.6597, 0.0132], ["C", 0.8329, 0.9994, 0.0135], ["C", 0.6678, 0.1674, 0.0111], ["C", 0.8353, 0.4988, 0.0126], ["C", 0.9993, 0.8327, 0.0133], ["C", 0.9994, 0.3324, 0.0114], ["Si", 0.1692, 0.6681, 0.0479], ["Si", 0.334, 0.999, 0.0483], ["Si", 0.1673, 0.1678, 0.0495], ["Si", 0.3325, 0.5002, 0.0481], ["Si", 0.5011, 0.8333, 0.0475], ["Si", 0.5001, 0.3322, 0.0485], ["Si", 0.6643, 0.6646, 0.05], ["Si", 0.8322, 0.0006, 0.05], ["Si", 0.6664, 0.1669, 0.048], ["Si", 0.8329, 0.4984, 0.0497], ["Si", 0.0009, 0.8332, 0.0507], ["Si", 0.0002, 0.3337, 0.0482], ["C", 0.1667, 0.5, 0.0612], ["C", 0.3333, 0.8333, 0.0612], ["C", 0.1667, 1.0, 0.0612], ["C", 0.3333, 0.3333, 0.0612], ["C", 0.5, 0.6667, 0.0612], ["C", 0.5, 0.1667, 0.0612], ["C", 0.6667, 0.5, 0.0612], ["C", 0.8333, 0.8333, 0.0612], ["C", 0.6667, 1.0, 0.0612], ["C", 0.8333, 0.3333, 0.0612], ["C", 0.0, 0.6667, 0.0612], ["C", 0.0, 0.1667, 0.0612], ["Si", 0.1667, 0.5, 0.0981], ["Si", 0.3333, 0.8333, 0.0981], ["Si", 0.1667, 1.0, 0.0981], ["Si", 0.3333, 0.3333, 0.0981], ["Si", 0.5, 0.6667, 0.0981], ["Si", 0.5, 0.1667, 0.0981], ["Si", 0.6667, 0.5, 0.0981], ["Si", 0.8333, 0.8333, 0.0981], ["Si", 0.6667, 1.0, 0.0981], ["Si", 0.8333, 0.3333, 0.0981], ["Si", 0.0, 0.6667, 0.0981], ["Si", 0.0, 0.1667, 0.0981], ["C", 0.1667, 0.6667, 0.1104], ["C", 0.3333, 0.0, 0.1104], ["C", 0.1667, 0.1667, 0.1104], ["C", 0.3333, 0.5, 0.1104], ["C", 0.5, 0.8333, 0.1104], ["C", 0.5, 0.3333, 0.1104], ["C", 0.6667, 0.6667, 0.1104], ["C", 0.8333, 0.0, 0.1104], ["C", 0.6667, 0.1667, 0.1104], ["C", 0.8333, 0.5, 0.1104], ["C", 0.0, 0.8333, 0.1104], ["C", 0.0, 0.3333, 0.1104], ["Si", 0.1667, 0.6667, 0.1471], ["Si", 0.3333, 0.0, 0.1471], ["Si", 0.1667, 0.1667, 0.1471], ["Si", 0.3333, 0.5, 0.1471], ["Si", 0.5, 0.8333, 0.1471], ["Si", 0.5, 0.3333, 0.1471], ["Si", 0.6667, 0.6667, 0.1471], ["Si", 0.8333, 0.0, 0.1471], ["Si", 0.6667, 0.1667, 0.1471], ["Si", 0.8333, 0.5, 0.1471], ["Si", 0.0, 0.8333, 0.1471], ["Si", 0.0, 0.3333, 0.1471], ["C", 1.0, 0.5, 0.1593], ["C", 0.1667, 0.8333, 0.1593], ["C", 0.0, 0.0, 0.1593], ["C", 0.1667, 0.3333, 0.1593], ["C", 0.3333, 0.6667, 0.1593], ["C", 0.3333, 0.1667, 0.1593], ["C", 0.5, 0.5, 0.1593], ["C", 0.6667, 0.8333, 0.1593], ["C", 0.5, 1.0, 0.1593], ["C", 0.6667, 0.3333, 0.1593], ["C", 0.8333, 0.6667, 0.1593], ["C", 0.8333, 0.1667, 0.1593], ["Si", 1.0, 0.5, 0.1962], ["Si", 0.1667, 0.8333, 0.1962], ["Si", 0.0, 0.0, 0.1962], ["Si", 0.1667, 0.3333, 0.1962], ["Si", 0.3333, 0.6667, 0.1962], ["Si", 0.3333, 0.1667, 0.1962], ["Si", 0.5, 0.5, 0.1962], ["Si", 0.6667, 0.8333, 0.1962], ["Si", 0.5, 1.0, 0.1962], ["Si", 0.6667, 0.3333, 0.1962], ["Si", 0.8333, 0.6667, 0.1962], ["Si", 0.8333, 0.1667, 0.1962], ["C", 0.1667, 0.6667, 0.2084], ["C", 0.3333, 0.0, 0.2084], ["C", 0.1667, 0.1667, 0.2084], ["C", 0.3333, 0.5, 0.2084], ["C", 0.5, 0.8333, 0.2084], ["C", 0.5, 0.3333, 0.2084], ["C", 0.6667, 0.6667, 0.2084], ["C", 0.8333, 0.0, 0.2084], ["C", 0.6667, 0.1667, 0.2084], ["C", 0.8333, 0.5, 0.2084], ["C", 0.0, 0.8333, 0.2084], ["C", 0.0, 0.3333, 0.2084], ["H", 0.1667, 0.6667, 0.2293], ["H", 0.3333, 0.0, 0.2293], ["H", 0.1667, 0.1667, 0.2293], ["H", 0.3333, 0.5, 0.2293], ["H", 0.5, 0.8333, 0.2293], ["H", 0.5, 0.3333, 0.2293], ["H", 0.6667, 0.6667, 0.2293], ["H", 0.8333, 0.0, 0.2293], ["H", 0.6667, 0.1667, 0.2293], ["H", 0.8333, 0.5, 0.2293], ["H", 0.0, 0.8333, 0.2293], ["H", 0.0, 0.3333, 0.2293], ["O", 0.5332, 0.1097, 0.7407], ["Sr", 0.4939, 0.3316, 0.5977], ["Sr", 0.3323, 0.0809, 0.7138], ["O", 0.3924, 0.027, 0.8633], ["Sr", 0.601, 0.7055, 0.592], ["Sr", 0.7874, 0.3554, 0.7118], ["O", 0.7273, 0.82, 0.9696], ["Sr", 0.5553, 0.3355, 0.7613], ["O", 0.1307, 0.8456, 0.9673], ["O", 0.1649, 0.8502, 0.7297], ["O", 0.6636, 0.8022, 0.6769], ["Sr", 0.0733, 0.2994, 0.5841], ["O", 0.3143, 0.2806, 0.9144], ["O", 0.8637, 0.5354, 0.9151], ["O", 0.6681, 0.1318, 0.9137], ["O", 0.8381, 0.1671, 0.5654], ["O", 0.1801, 0.302, 0.8409], ["O", 0.5182, 0.9602, 0.8008], ["O", 0.3011, 0.2677, 0.7419], ["O", 0.6721, 0.3356, 0.5674], ["Sr", 0.2773, 0.3367, 0.6515], ["Y", 0.9641, 0.2559, 0.8259], ["O", 0.9115, 0.8149, 0.6324], ["Sr", 0.1698, 0.6575, 0.7065], ["O", 0.5861, 0.8959, 0.6188], ["O", 0.4386, 0.2799, 0.679], ["O", 0.3594, 0.6651, 0.5661], ["Sr", 0.3199, 0.5382, 0.8092], ["O", 0.9048, 0.6717, 0.7834], ["Sr", 0.8851, 0.3267, 0.9371], ["O", 0.7226, 0.1892, 0.6728], ["Y", 0.3431, 0.4926, 0.937], ["Sr", 0.9093, 0.7033, 0.7366], ["O", 0.6759, 0.4957, 0.7269], ["O", 0.5014, 0.4984, 0.9678], ["O", 0.0161, 0.4835, 0.5663], ["O", 0.9485, 0.5876, 0.6815], ["O", 0.7704, 0.7469, 0.8387], ["Sr", 0.0869, 0.3169, 0.7378], ["Sr", 0.1223, 0.9819, 0.5966], ["Sr", 0.6685, 0.141, 0.596], ["O", 0.5497, 0.6618, 0.9166], ["O", 0.5925, 0.3907, 0.8571], ["Sr", 0.9791, 0.8801, 0.8106], ["O", 0.3876, 0.9359, 0.6768], ["Y", 0.5135, 0.159, 0.6556], ["O", 0.1676, 0.3285, 0.9668], ["Y", 0.9952, 0.5193, 0.7823], ["O", 0.8309, 0.1351, 0.9677], ["O", 0.7013, 0.3523, 0.627], ["Sr", 0.9347, 0.3996, 0.6496], ["O", 0.151, 0.8215, 0.5673], ["O", 0.3123, 0.1687, 0.5666], ["Sr", 0.5024, 0.1947, 0.9371], ["O", 0.814, 0.6864, 0.5669], ["Sr", 0.4404, 0.7241, 0.6551], ["Sr", 0.1143, 0.8119, 0.6552], ["O", 0.1588, 0.4867, 0.9161], ["Sr", 0.1324, 0.121, 0.9443], ["Sr", 0.5527, 0.1706, 0.8244], ["O", 0.7562, 0.3349, 0.7932], ["Sr", 0.224, 0.2172, 0.7907], ["Sr", 0.7212, 0.6102, 0.658], ["Sr", 0.3359, 0.2192, 0.8678], ["Sr", 0.7327, 0.1187, 0.7705], ["O", 0.3274, 0.1639, 0.9686], ["O", 0.4639, 0.4229, 0.7971], ["Sr", 0.4511, 0.4593, 0.71], ["O", 0.4889, 0.4939, 0.5658], ["O", 0.4294, 0.7027, 0.8506], ["Sr", 0.7229, 0.606, 0.9431], ["O", 0.0785, 0.3576, 0.7873], ["O", 0.4911, 0.5373, 0.6301], ["Sr", 0.8189, 0.9829, 0.6434], ["O", 0.4922, 0.0062, 0.9668], ["O", 0.3402, 0.6681, 0.9649], ["O", 0.0092, 0.4643, 0.8452], ["O", 0.3409, 0.1023, 0.6257], ["Sr", 0.9062, 0.5744, 0.5951], ["O", 0.8463, 0.1578, 0.7288], ["Sr", 0.3254, 0.8085, 0.5962], ["Sr", 0.2052, 0.4949, 0.8713], ["Sr", 0.6396, 0.9957, 0.7031], ["Sr", 0.8001, 0.3853, 0.8757], ["Sr", 0.7032, 0.5271, 0.815], ["O", 0.9965, 0.5086, 0.9686], ["Sr", 0.5985, 0.617, 0.8718], ["O", 0.1199, 0.6505, 0.6258], ["O", 0.4942, 0.9917, 0.5658], ["O", 0.2152, 0.6797, 0.7931], ["Sr", 0.2862, 0.8288, 0.8313], ["Sr", 0.3195, 0.9069, 0.7697], ["O", 0.8958, 0.0489, 0.8025], ["Sr", 0.6694, 0.8963, 0.8245], ["O", 0.6812, 0.3549, 0.967], ["O", 0.2486, 0.0152, 0.8057], ["O", 0.002, 0.0376, 0.5654], ["O", 0.0031, 0.5037, 0.74], ["Sr", 0.1223, 0.6721, 0.9359], ["O", 0.0287, 0.2379, 0.6287], ["Sr", 0.5666, 0.978, 0.8786], ["O", 0.2707, 0.5028, 0.6873], ["O", 0.7445, 0.1343, 0.8475], ["Sr", 0.6116, 0.9101, 0.9428]]}, "definitions": "The barrier for holes is the channel's valence edge less the insulator's, and that for electrons is the insulator's conduction edge less the channel's. By our own rule, the glass's valence edge passes over one filled level for every 20 anions, which in oxides usually puts it 0.2 to 0.7 eV under the highest, and with nitrogen can put it further. Its conduction edge passes over up to as many empty levels that are spread over fewer than ten atoms.", "run_times": ["r²SCAN and HSE06 on the channel's crystal (8 atoms): 8 s on 16 vCPUs (Intel Xeon).", "melt, quench and vibrations of the glass with PET-MAD, 6 runs (92 atoms): 932 to 1,535 s each on 4 vCPUs (AMD EPYC, Intel Xeon).", "r²SCAN relaxation of the glass in the DFT code, 6 runs (92 atoms): 457 to 1,590 s each on 16 vCPUs (Intel Xeon).", "levels of the glass in the DFT code, once with HSE06 and twice with dielectric-dependent PBE0, 6 runs (92 atoms): 335 to 701 s each on 16 vCPUs (Intel Xeon).", "melt and quench of the insulator on the channel with PET-MAD, 10 runs (272 atoms): 729 to 3,270 s each on 16 vCPUs (AMD EPYC, Intel Xeon).", "r²SCAN relaxation of the stack in the DFT code, 10 runs (368 atoms): 318 to 1,386 s each on 16 vCPUs (Intel Xeon)."]}